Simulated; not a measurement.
{"formula": "La6Al2SiS14", "space_group": "P3", "property": "large polarons", "method": {"name": "r²SCAN, by Fröhlich's model and Feynman's solution of it, from the band masses, the Born charges and the vibrations at Γ", "program": "dft", "known_error": "In our tests on six simple semiconductors and halides, the electrons' coupling lay within 20% of the value that follows from measurements in five (listed by Devreese, arXiv:cond-mat/0004497) and was half of it in CuCl (whose measured phonon we took from memory), and holes, edges of d or f bands and compounds of Pb, Bi or Po weren't tested."}, "notes": ["Masses are in electron masses, at the polar phonons' energy from each band edge, and α is the Fröhlich coupling. The model leaves out short-range forces, which can trap a carrier whatever its α.", "Here k is in the reciprocal vectors of the cell that is given.", "The remaining notes are on the crystal's structure and ground state.", "The gap in r²SCAN is typically 20 to 30% too narrow, by our tests."], "structure": {"cell": {"a": 10.287, "c": 5.895}, "sites": [["La", "3d", 0.1009, 0.2999, 0], ["La", "3d", 0.46, 0.4311, 0.5121], ["Al", "1a", 0, 0, 0.5855], ["Al", "1b", "1/3", "2/3", 0.7407], ["Si", "1c", "2/3", "1/3", 0.0915], ["S", "1a", 0, 0, 0.2122], ["S", "1c", "2/3", "1/3", 0.7348], ["S", "3d", 0.1032, 0.5817, 0.9683], ["S", "3d", 0.1818, 0.4349, 0.5103], ["S", "3d", 0.2312, 0.1468, 0.73], ["S", "3d", 0.4487, 0.1903, 0.2288]], "relaxed_in": "r²SCAN", "starting_structure": "a guess, made by putting other elements into another crystal's structure, and relaxing or resizing it with learned potentials"}, "values": {"electron_frohlich_coupling": 1.98, "electron_polaron_binding_meV": 69, "electron_polaron_mass_m_e": 1.4, "hole_frohlich_coupling": 1.94, "hole_polaron_binding_meV": 69, "hole_polaron_mass_m_e": 1.3, "mean_longitudinal_polar_phonon_meV": 34}, "ground_state": {"method": "r²SCAN", "program": "dft", "energy_above_hull_meV_per_atom": 0, "magnetic_order": "none"}, "notes_on_the_results": {"notes": ["ε∞ is 6.17 and ε₀ is 16.3, and 1/ε∞ − 1/ε₀, as a mean over directions, is 0.101. The longitudinal polar modes that screen most lie between 22 and 61 meV.", "Electrons, at a point near k = (0.33, 0.33, 0): the conductivity mass is 0.96, and α uses ⟨√m⟩² = 0.92. Summed over the polar modes, α is 1.98, and with a mean phonon of 34 meV the length √(ħ/2mω) is 11.0 Å. The polaron is bound by 69.1 meV, and its mass is 1.4.", "Holes, at Γ: the conductivity mass is 0.78, and α uses ⟨√m⟩² = 0.92. Summed over the polar modes, α is 1.94, and with a mean phonon of 35 meV the length √(ħ/2mω) is 10.9 Å. The polaron is bound by 68.7 meV, and its mass is 1.3. With the band's anisotropy, the coupling adds to the polaron's mass, to first order, as α = 2.75 would in a round band. By direction and band, the masses run from about 0.25 to 2.0 or more, so one mass stands for them only roughly. The band is no ellipsoid, and by a rough estimate its warping could change the polaron's mass by a tenth to a fifth.", "Each band within 0.12 eV of an edge is calculated out to 0.4 Å⁻¹ from it, and interpolated smoothly between the calculated directions. The conductivity mass is from the carriers' mean squared speed in those bands, by Boltzmann's weights. Their kT is set to two fifths of the phonons' energy, so that a parabolic band's current would be carried at that energy.", "For the coupling and the range of masses, a band is taken as a parabola in each direction, which understates α and the polaron's mass where it flattens further out. Where it doesn't reach the phonons' energy, the parabola is fitted where it comes nearest to that, and is rough. In the coupling, a split-off band counts by its Boltzmann factor at 300 K, or is left out if it's over 0.04 eV away and flat in some direction. A polaron's mass is the conductivity mass times the factor that Feynman's whole solution gives for the ellipsoid that best fits its band."]}, "run_times": {"this_property": ["r²SCAN DFPT Γ-point phonons, permittivity and Born charges with their ground state (23 atoms, 36 k-points, further k-points of its own for the field's response): 1.9 min on 16 vCPUs (AMD EPYC).", "r²SCAN single point with band energies, 2 runs (23 atoms, 24 k-points): 32 s (bands at 77 k-points) and 97 s (bands at 393 k-points) on 16 vCPUs (AMD EPYC).", "r²SCAN single point with band energies (23 atoms, 24 k-points, bands at 1 k-point): 30 s on 4 vCPUs (Intel Xeon).", "Together these used 66 vCPU-minutes."]}}